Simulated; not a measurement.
{"formula": "AgRhO2", "space_group": "R-3m", "property": "Seebeck coefficient against doping and temperature", "of": {"carriers": "holes"}, "method": {"name": "Boltzmann equation at a constant relaxation time, on HSE06's bands with spin–orbit coupling, as our own script fitted them to its levels and r²SCAN's", "program": "The DFT code and BoltzTraP2 26.3.1", "known_error": "In our tests on 16 doped crystals with gaps under 1 eV in r²SCAN, it missed 66 measured coefficients by 20 μV/K in the median, and nine in ten by under 70."}, "notes": ["BoltzTraP2 interpolated the bands from 475 k-points that symmetry leaves distinct, and misses further points near the edges by about 1 meV.", "Each mass is that of one parabolic band with as many holes and the same conductivity or Seebeck coefficient.", "The values without an axis are for grains of all orientations side by side.", "While one sign of carrier conducts, the coefficient depends on how the relaxation time changes with energy, and not on its length. The second set of values has scattering in proportion to the density of states, which in doped crystals missed measurements by more, nearly always falling short, and sometimes had the wrong sign.", "Doping only moves the Fermi level in the static crystal's bands, which is crude at 10²¹ per cm³. Phonon drag and polarons are left out, and whether the crystal can be so doped or so heated isn't calculated.", "The remaining notes are on the crystal's structure and ground state.", "r²SCAN puts Cu's and Ag's filled d levels too high, so such a compound's gap is typically 0.8 to 1.5 eV too narrow, and can close."], "caution": "Some of these results are doubtful; see the notes after them.", "structure": {"cell": {"a": 3.075, "c": 18.684}, "sites": [["Ag", "3a", 0, 0, 0], ["Rh", "3b", 0, 0, 0.5], ["O", "6c", 0, 0, 0.1126]], "relaxed_in": "r²SCAN", "starting_structure": "a calculated one from the Materials Project"}, "values": {"net_doping_per_cm3": [1e+18, 1e+19, 1e+20, 1e+21], "seebeck_coefficient_microvolt_per_K": {"300 K": [730, 532, 334, 144], "600 K": [807, 608, 410, 216], "900 K": [848, 650, 452, 255]}, "seebeck_coefficient_with_scattering_by_density_of_states_microvolt_per_K": {"300 K": [712, 514, 316, 120], "600 K": [775, 576, 378, 183], "900 K": [813, 614, 416, 220]}, "seebeck_coefficient_by_axis_microvolt_per_K": {"a": {"300 K": [728, 529, 331, 139], "600 K": [798, 600, 402, 207], "900 K": [839, 641, 442, 246]}, "c": {"300 K": [739, 540, 343, 161], "600 K": [833, 635, 437, 244], "900 K": [872, 674, 476, 278]}}, "conductivity_over_relaxation_time_1e18_per_ohm_m_s": {"300 K": [0.014, 0.14, 1.4, 14], "600 K": [0.014, 0.14, 1.4, 14], "900 K": [0.013, 0.13, 1.3, 13]}, "conductivity_over_relaxation_time_by_axis_1e18_per_ohm_m_s": {"a": {"300 K": [0.017, 0.17, 1.7, 17], "600 K": [0.016, 0.16, 1.6, 15], "900 K": [0.014, 0.14, 1.4, 14]}, "c": {"300 K": [0.0091, 0.091, 0.91, 9.3], "600 K": [0.01, 0.1, 1.1, 11], "900 K": [0.011, 0.11, 1.1, 12]}}, "fermi_level_below_the_valence_band_top_eV": {"300 K": [-0.16, -0.1, -0.04, 0.04], "600 K": [-0.37, -0.25, -0.13, 0.0], "900 K": [-0.6, -0.42, -0.24, -0.05]}, "conductivity_mass_in_electron_masses": {"300 K": [2.0, 2.0, 2.0, 2.0], "600 K": [2.0, 2.0, 2.0, 2.0], "900 K": [2.1, 2.1, 2.1, 2.1]}, "seebeck_mass_in_electron_masses": {"300 K": [6.2, 6.2, 6.2, 5.7], "600 K": [5.7, 5.7, 5.6, 5.5], "900 K": [5.2, 5.2, 5.2, 5.1]}, "highest_power_factor_over_relaxation_time_1e10_W_per_m_K2_s": {"300 K": 29, "600 K": 65, "900 K": 86}, "doping_at_that_power_factor_per_cm3": {"300 K": 9e+20, "600 K": 1e+21, "900 K": 1e+21}, "seebeck_coefficient_at_that_power_factor_microvolt_per_K": {"300 K": 149, "600 K": 216, "900 K": 255}, "gap_of_these_bands_eV": 2.12}, "ground_state": {"method": "r²SCAN", "program": "dft", "energy_above_hull_meV_per_atom": 0, "magnetic_order": "none"}, "notes_on_the_results": {"notes": ["The bands are r²SCAN's, corrected by a fit to HSE06's own levels at 67 k-points. Near the edges the fit misses a point that is left out of it by about 4 meV, on average.", "The bands have a gap of 2.12 eV, against a gap of 0.87 eV in r²SCAN with spin–orbit coupling.", "Within 0.3 eV of their top, the valence bands have maxima at a point near k = (0.26, 0.37, 1) (2 valleys) and at a point near k = (0.01, 0.11, 1.46) (one valley, 0.11 eV lower). Here k is in the reciprocal axes of the conventional cell. Valleys with a barrier of under 15 meV between them count as one.", "The highest power factor is sought among the dopings of 10¹⁷ to 10²¹ per cm³ that give the coefficient the carriers' own sign, and leave the Fermi level within 0.5 eV of the gap. At 600 and 900 K it is still rising at one of those limits."]}, "run_times": {"this_property": ["r²SCAN+SOC single point with band energies, 3 runs (4 atoms, 432 k-points): from 7 s (bands at 21 k-points) to 13 s (bands at 88 k-points) on 4 vCPUs (AMD EPYC), summing to 29 s.", "r²SCAN+SOC single point with band energies, 3 runs (4 atoms, 432 k-points): from 8 s (bands at 139 k-points) to 11 s (bands at 143 k-points) on 16 vCPUs (AMD EPYC), summing to 28 s.", "Gaussian-process model of a hybrid's correction to the bands, 3 runs: 1 to 2 s each on 4 vCPUs (AMD EPYC), summing to 5 s.", "HSE06+SOC single point with band energies, 2 runs (4 atoms, 196 k-points, light settings): 33 s (bands at 22 k-points) and 33 s (bands at 17 k-points) on 16 vCPUs (AMD EPYC).", "BoltzTraP2, band interpolation and Boltzmann transport (4 atoms, 4 bands, 475 irreducible k-points): 10 s on 4 vCPUs (AMD EPYC).", "BoltzTraP2, band interpolation and search for valleys (4 atoms, 4 bands, 475 irreducible k-points): 7 s on 4 vCPUs (AMD EPYC).", "Together these used 28 vCPU-minutes."]}}